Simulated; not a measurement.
{"formula": "Sr2P7Br", "space_group": "P2_13", "property": "electric field gradients and quadrupole couplings", "method": {"name": "r²SCAN", "program": "dft", "known_error": "In our tests on 74 crystals, 83 quadrupole couplings of various elements lay typically 10% from the measured ones, and within 25% four times in five, though small ones can be far off."}, "notes": ["The gradients are for atoms at rest. Vzz is the tensor's principal value of largest size. A coupling is the size of eQVzz/h, for the isotope's tabulated quadrupole moment Q (Stone, IAEA, INDC(NDS)-0833, 2021). A site's number counts its element's sites in the structure's order.", "The remaining notes are on the crystal's structure and ground state.", "The gap in r²SCAN is typically 20 to 30% too narrow, by our tests."], "caution": "Some of these results are doubtful; see the notes after them.", "structure": {"cell": {"a": 9.892}, "sites": [["Sr", "4a", 0.087, 0.087, 0.087], ["Sr", "4a", 0.3516, 0.3516, 0.3516], ["P", "4a", 0.5356, 0.5356, 0.5356], ["P", "12b", 0.0572, 0.3819, 0.2175], ["P", "12b", 0.1119, 0.77, 0.2021], ["Br", "4a", 0.9039, 0.9039, 0.9039]], "relaxed_in": "r²SCAN", "starting_structure": "a calculated one from the Materials Project"}, "values": {"sites": {"Sr1": {"Vzz_1e21_V_per_m2": -1.83, "asymmetry": 0.0, "isotope": "87Sr", "quadrupole_coupling_size_MHz": 13.5, "highest_NQR_line_MHz": 2.25}, "Sr2": {"Vzz_1e21_V_per_m2": -4.76, "asymmetry": 0.0, "isotope": "87Sr", "quadrupole_coupling_size_MHz": 35.1, "highest_NQR_line_MHz": 5.85}, "P1": {"Vzz_1e21_V_per_m2": -9.73, "asymmetry": 0.0}, "P2": {"Vzz_1e21_V_per_m2": 10.4, "asymmetry": 0.87}, "P3": {"Vzz_1e21_V_per_m2": -7.12, "asymmetry": 0.83}, "Br": {"Vzz_1e21_V_per_m2": -4.93, "asymmetry": 0.0, "Vzz_axis": "along ⟨111⟩ (towards a neighbouring Sr)", "isotope": "79Br", "quadrupole_coupling_size_MHz": 36.8, "highest_NQR_line_MHz": 18.4}}}, "ground_state": {"method": "r²SCAN", "program": "dft", "energy_above_hull_meV_per_atom": 0, "magnetic_order": "none"}, "notes_on_the_results": {"notes": ["Among the atoms of Br, Vzz lies along 4 different directions.", "By Löwdin's projections, Br's p orbital along the axis of Vzz holds 1.83 electrons, and the two across it 1.82 each on average. These counts move charge from anions to cations, so they compare only between sites with like neighbours, and to about 0.03 electron. In our tests an imbalance of under 0.2 electron followed the gradient poorly.", "Where the asymmetry is near 1, Vzz's sign and axis say little."]}, "run_times": {"this_property": ["r²SCAN single point with electric field gradients (40 atoms, 54 k-points): 17 s on 16 vCPUs (AMD EPYC).", "r²SCAN single point (40 atoms, 54 k-points): 38 s on 16 vCPUs (AMD EPYC).", "Together these used 15 vCPU-minutes."]}}